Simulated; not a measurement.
{"formula": "K2BiNpO6", "space_group": "Fm-3m", "property": "phonon spectrum", "method": {"name": "harmonic phonons by finite displacements in r²SCAN", "program": "Our DFT code for the forces and phonopy 4.13 for the interpolation, with our own scripts for the force constants and sums", "known_error": "In our tests of r²SCAN, 11 of 136 crystals with a measured structure had an imaginary mode, and in 7 crystals whose lowest mode was at 20i to 73i cm⁻¹, VASP's lay within 9 cm⁻¹ of it."}, "notes": ["The force constants are from frozen waves at 3 distinct wavevectors, on a superlattice that is at least 12 Å across.", "The LO–TO splitting is from Born charges and ε∞ found by perturbation theory in our DFT code with r²SCAN.", "The zone's boundary is listed only where a wave doubles the cell.", "The dispersion's lines are in the reciprocal axes of the conventional cell, and run from Γ up to the wave that doubles the primitive cell. A point with * is interpolated, which is least sure for the lowest branches, and can make a real mode imaginary. At ζ = 0 the longitudinal modes have their shift for that direction.", "A negative frequency is an imaginary one.", "The vibrations are calculated without spin–orbit coupling, which can shift them with such heavy atoms.", "We haven't tested the vibrations of any compound of Np, Pu, Am or Cm against measurement.", "The remaining notes are on the crystal's structure and ground state.", "Where empty 5f levels set the gap, that in r²SCAN can be far narrower than a hybrid functional's, and we haven't tested it against measurement.", "With spin–orbit coupling a gap in r²SCAN is usually too narrow, so it needn't be nearer the real one than the gap without."], "caution": "Some of these results are doubtful; see the notes after them.", "structure": {"cell": {"a": 8.655}, "sites": [["K", "8c", 0.25, 0.25, 0.25], ["Bi", "4a", 0, 0, 0], ["Np", "4b", 0.5, 0.5, 0.5], ["O", "24e", 0.2669, 0, 0]], "relaxed_in": "r²SCAN", "starting_structure": "a calculated one from the Alexandria database"}, "values": {"has_imaginary_modes": true, "most_imaginary_frequency_cm-1": -109, "most_imaginary_at": "L", "highest_frequency_cm-1": 728, "optical_frequencies_at_gamma_cm-1": [-62, -62, -62, 105, 105, 105, 110, 110, 110, 117, 117, 117, 186, 186, 186, 268, 268, 268, 295, 295, 295, 419, 419, 448, 448, 448, 728], "frequencies_at_zone_boundary_cm-1": {"L": [-109, -109, 62, 64, 64, 89, 90, 90, 99, 99, 103, 114, 114, 132, 149, 169, 207, 207, 216, 216, 276, 276, 277, 277, 295, 307, 554, 554, 701, 704], "X": [-53, 56, 56, 73, 81, 81, 93, 98, 98, 98, 121, 121, 127, 135, 135, 192, 196, 196, 262, 262, 272, 272, 293, 312, 419, 453, 453, 466, 619, 726]}, "dispersion_cm-1": {"(ζ, 0, 0)": {"ζ = 0": [-62, -62, -62, 0, 0, 0, 105, 105, 109, 110, 110, 110, 117, 117, 183, 186, 186, 186, 268, 268, 268, 295, 295, 295, 419, 419, 448, 448, 679, 728], "ζ = 1/2*": [-58, 41, 41, 54, 54, 82, 96, 96, 103, 103, 104, 105, 130, 130, 146, 189, 192, 192, 265, 265, 285, 285, 289, 303, 354, 417, 449, 449, 697, 724], "ζ = 1": [-53, 56, 56, 73, 81, 81, 93, 98, 98, 98, 121, 121, 127, 135, 135, 192, 196, 196, 262, 262, 272, 272, 293, 312, 419, 453, 453, 466, 619, 726]}, "(ζ, ζ, 0)": {"ζ = 0": [-62, -62, -62, 0, 0, 0, 105, 105, 109, 110, 110, 110, 117, 117, 183, 186, 186, 186, 268, 268, 268, 295, 295, 295, 419, 419, 448, 448, 679, 728], "ζ = 1/2*": [-106, 43, 62, 64, 65, 86, 88, 90, 101, 104, 104, 112, 114, 133, 148, 178, 197, 208, 220, 264, 275, 279, 279, 299, 301, 384, 451, 556, 692, 714], "ζ = 1": [-53, 56, 56, 73, 81, 81, 93, 98, 98, 98, 121, 121, 127, 135, 135, 192, 196, 196, 262, 262, 272, 272, 293, 312, 419, 453, 453, 466, 619, 726]}, "(ζ, ζ, ζ)": {"ζ = 0": [-62, -62, -62, 0, 0, 0, 105, 105, 109, 110, 110, 110, 117, 117, 183, 186, 186, 186, 268, 268, 268, 295, 295, 295, 419, 419, 448, 448, 679, 728], "ζ = 1/4*": [-40, -40, -18, 52, 52, 71, 71, 76, 102, 108, 108, 108, 109, 109, 174, 179, 196, 196, 266, 266, 281, 284, 284, 302, 302, 302, 526, 526, 684, 722], "ζ = 1/2": [-109, -109, 62, 64, 64, 89, 90, 90, 99, 99, 103, 114, 114, 132, 149, 169, 207, 207, 216, 216, 276, 276, 277, 277, 295, 307, 554, 554, 701, 704]}}, "density_of_states": {"bin_width_cm-1": 40, "percent_of_modes": [2, 11, 25, 7, 7, 4, 12, 10, 1, 1, 1, 2, 2, 3, 0, 0, 1, 4, 1], "percent_imaginary": 4.9}, "mean_frequency_cm-1": null, "zero_point_energy_meV_per_atom": null, "vibrational_entropy_J_per_K_mol_atoms": null, "isochoric_heat_capacity_J_per_K_mol_atoms": null}, "ground_state": {"method": "r²SCAN", "program": "our DFT code", "energy_above_hull_meV_per_atom": 36, "magnetic_order": "none"}, "notes_on_the_results": {"notes": ["There are imaginary modes at 3 of the 3 wavevectors that were calculated. The lowest calculated mode is 109i cm⁻¹ at L. It has 61% of its kinetic energy on Bi and 39% on O, and moves the atoms mostly across the wavevector. O moves furthest. So the crystal would distort at 0 K, unless zero-point motion prevents it. Heat can make such a structure stable, which harmonic phonons can't show.", "The optical frequencies at Γ are without the shift of the longitudinal modes, which takes none above the highest.", "The sums over the modes don't count as values, since they need every mode to be real. With every imaginary mode, which is 4.9% of all, taken as a real one of the same size, the sums over the zone give a mean frequency of 223 cm⁻¹, a zero-point energy of 41.4 meV per atom, and at 298 K an entropy of 32.3 and a heat capacity of 22.0 J/(K·mol of atoms). The lowest gap in the spectrum runs from 210 to 216 cm⁻¹."]}, "run_times": {"this_property": ["Our DFT code, r²SCAN single point (10 atoms, 8×8×8 k-mesh): 18 s on 4 vCPUs (Intel Xeon).", "Our DFT code, r²SCAN single point, 12 runs: from 23 s (10 atoms, 8×8×8 k-mesh) to 1.7 min (20 atoms, 256 k-points) on 16 vCPUs, summing to 13 min.", "Our DFT code, r²SCAN DFPT permittivity and Born charges with their ground state (10 atoms, 6×6×6 k-mesh, 6×6×6 k-mesh for the field's response in a reduced basis, 10×10×10 k-mesh for the sum of the electric susceptibility): 82 s on 16 vCPUs (Intel Xeon).", "phonopy, phonon spectrum and thermal properties from given force constants (10 atoms): 2 s on 4 vCPUs (Intel Xeon).", "phonopy, phonon density of states from given force constants (10 atoms): 3 s on 4 vCPUs (Intel Xeon).", "phonopy, phonon dispersion from given force constants (10 atoms): 3 s on 4 vCPUs (Intel Xeon).", "Together these used 3.8 vCPU-hours."]}}